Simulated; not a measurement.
{"formula": "Zr2MnPd", "space_group": "P4/mmm", "property": "magnetic ground state among collinear orders", "method": {"name": "r²SCAN", "program": "dft", "known_error": "On metals of V to Ni other than oxides and halides in our tests, it told rightly whether a magnet has a net moment or is an antiferromagnet in 82 of 96, made strong magnets' net moments 14% too large on average, and gave moments to 13 of 22 that have no magnetic order. Its competing phases and elements may have used any of our builds. Put on one zero, their energies agreed within 0.13 meV per atom in nine of ten, but about one magnetic run in fifty ended in another state."}, "notes": ["The moments are spins alone, and a site's is that within a sphere whose radius is about 0.4 of its atom's shortest bond.", "The polarisation is averaged over about 0.1 eV.", "Moments that are too large can reverse the polarisation's sign, as they do in iron.", "In our tests r²SCAN made most magnetic metals' net moments too large, a few by over half. A weak moment can be several times too large, and even a large one may not be real."], "caution": "Some of these results are doubtful; see the notes after them.", "structure": {"cell": {"a": 3.159, "c": 7.464}, "sites": [["Zr", "2g", 0, 0, 0.2512], ["Mn", "1c", 0.5, 0.5, 0], ["Pd", "1d", 0.5, 0.5, 0.5]], "relaxed_in": "r²SCAN", "starting_structure": "a calculated one from the Alexandria database"}, "values": {"magnetic_order": "ferrimagnetic", "kind_of_order_is_decided_in_this_method": true, "net_moment_μB_per_formula_unit": 1.8, "magnetisation_T": 0.28, "site_moments_μB": {"Zr": -0.53, "Mn": 3.56, "Pd": -0.08}, "spin_polarisation_at_fermi_level_percent": 19, "list_of_orders": [{"order": "parallel spins on Mn with Zr opposed", "energy_meV_per_magnetic_atom": 0}, {"order": "spins opposed in none of the Mn–Mn pairs at 3.17 Å, none at 4.48 Å and half at 7.42 Å", "energy_meV_per_magnetic_atom": 8.0}, {"order": "spins opposed in none of the Mn–Mn pairs at 3.17 Å, none at 4.48 Å and all at 7.42 Å", "energy_meV_per_magnetic_atom": 15.7}, {"order": "spins opposed in half of the Mn–Mn pairs at 3.17 Å, all at 4.48 Å and all at 7.42 Å", "energy_meV_per_magnetic_atom": 355}, {"order": "spins opposed in all of the Mn–Mn pairs at 3.17 Å, none at 4.48 Å and all at 7.42 Å", "energy_meV_per_magnetic_atom": 463}]}, "ground_state": {"method": "r²SCAN", "program": "dft", "energy_above_hull_meV_per_atom": 64}, "notes_on_the_results": {"notes": ["By their coarse meshes of k-points, the list's energies can be several meV off.", "This is the lowest state found from 13 collinear starts. The list's distances and energies, per Mn, are from rougher runs with fewer k-points, on the structure relaxed from parallel spins. With the two compared states relaxed and with the full k-points, the best other state of short period whose large spins aren't parallel (spins opposed in none of the pairs at 3.17 Å, none at 4.48 Å and all at 7.42 Å) lies 7.9 meV per Mn higher. An order that turns over less often, as with two layers up and two down, or unevenly, as with one spin in four, lies closer to parallel spins, at +5.1 meV per Mn with the full k-points, but isn't counted as the best other state. The list leaves out further states, from +364 up.", "The best other state, which lay at +15.7 meV per Mn in the rougher runs, has relaxed into a structure that differs from the ground state's by a strain of up to 5.2%. A start with parallel spins that is relaxed from there reaches no clearly lower form."]}}